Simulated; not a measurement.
{"formula": "ZrV2", "space_group": "P6_3/mmc", "property": "surface energy and work function", "of": {"face": "(0 0 0 1)", "terminations": ["Zr, with V at 0.56 Å beneath it as cut", "3 V, with Zr at 1.61 Å beneath it as cut"]}, "method": {"name": "r²SCAN on a slab", "program": "dft", "known_error": "In our r²SCAN tests on four faces of Fe and Ni, work functions were 0.25 to 1.0 eV too low, and Fe's mean surface energy matched measurement; other magnets' are untested."}, "notes": ["Those differ slightly, which adds to the error of any difference between the runs, and can by itself fail a check.", "The slab was started in the crystal's magnetic order, and no other was tried at the face.", "The surface stress is rough: in our test on one face of a metal, it went from 0.8 to 1.9 N/m with the mesh and the thickness.", "The moments are sizes, for each element's outermost atoms, however deep those lie. Each is within a sphere whose radius is about 0.4 of its atom's shortest bond, so a change in that bond at the face changes the value by that alone.", "The cut breaks 38.3 Zr–V (3.06 to 3.12 Å), 12.8 V–V (2.64 Å) and 4.3 Zr–Zr (3.21 Å) bonds per nm², for the two new faces together.", "The slab's two sides differ, so its energy and stress are their means, and any pair of numbers is in the order of the terminations.", "The slab is bare and stoichiometric. A learned potential (PET-OMat) chose its cut and starting positions, from which r²SCAN relaxed it, with its middle held. A reconstruction may have been missed, and no other thickness was tried.", "The remaining notes are on the crystal's structure and ground state.", "r²SCAN can give a metal moments that are too large, or that the real one lacks, and can choose the wrong order."], "caution": "The crystal's structure or ground state is in some doubt; see the notes after the results.", "values": {"mean_surface_energy_J_per_m2": 2.21, "work_function_eV": [3.44, 4.34], "mean_tensile_surface_stress_averaged_over_directions_N_per_m": -0.4, "outer_atoms_move_out_from_slab_middle_A": [{"Zr": -0.32}, {"V": -0.19}], "moment_within_spheres_of_topmost_atoms_μB": [{"V": 1.79}, {"V": 0.77}], "their_moment_within_spheres_in_the_crystal_μB": [{"V": 1.4}, {"V": 0.95}]}, "structure": {"cell": {"a": 5.211, "c": 8.685}, "sites": [["Zr", "4f", "1/3", "2/3", 0.0649], ["V", "2a", 0, 0, 0], ["V", "6h", 0.8329, 0.6658, 0.25]], "relaxed_in": "r²SCAN", "starting_structure": "a calculated one from the Materials Project", "slab": {"atoms": 24, "thickness_A": 17.4, "surface_cell": {"a": 5.21, "b": 5.21, "gamma": 120.0}}}, "ground_state": {"method": "r²SCAN", "program": "dft", "energy_above_hull_meV_per_atom": 48, "magnetic_order": "ferrimagnetic", "kind_of_order_is_decided_in_this_method": false}, "notes_on_the_results": {"notes": ["The remaining notes are on the crystal's structure and ground state.", "The magnetic order is undecided, since the lowest states are too close to rank with confidence."]}, "run_times": {"this_property": ["The learned potential PET-OMat, first guess at the structure, which DFT may not use (12 atoms): 14 s on 4 vCPUs (AMD EPYC).", "The learned potential PET-OMat, screening and relaxations of candidate slabs, 3 runs (at most 96 atoms): from 37 s (1 face) to 1.9 min (12 faces) on 16 vCPUs (Intel Xeon), summing to 3.6 min.", "r²SCAN relaxation in a fixed cell, with its SCF unconverged (36 atoms, 35 k-points, spin-polarised, cell with vacuum): 10 min on 16 vCPUs (AMD EPYC).", "r²SCAN relaxation in a fixed cell (36 atoms, 35 k-points, spin-polarised, cell with vacuum, 7 steps): 65 min on 32 vCPUs (AMD EPYC).", "r²SCAN relaxation in a fixed cell, 4 runs (spin-polarised, cell with vacuum): from 55 min (36 atoms, 28 k-points, 6 steps) to 2.1 h (72 atoms, 14 k-points, 8 steps) on 16 vCPUs (AMD EPYC), summing to 5.2 h.", "r²SCAN single point, 11 runs (spin-polarised): from 25 s (12 atoms, 968 k-points) to 9.7 min (72 atoms, 33 k-points, cell with vacuum) on 16 vCPUs (AMD EPYC), summing to 47 min.", "r²SCAN relaxation in a fixed cell (24 atoms, 49 k-points, spin-polarised, cell with vacuum, 6 steps): 1.8 min on 16 vCPUs (AMD EPYC).", "Together these used 135 vCPU-hours.", "These runs were for 6 cuts of its faces together."]}}